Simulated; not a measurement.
{"formula": "SrTiO3", "space_group": "Pm-3m", "property": "point defect", "of": {"defect": "La on Ti's site"}, "method": {"name": "DD-RSH-CAM supercell at one k-point, with the atoms relaxed from where r²SCAN left them after a search in PBEsol, and corrected for its size, with r²SCAN's changes of energy in a larger supercell of 130 atoms", "program": "VASP 6.6.1, with our DFT code for the band gap and the permittivities, and pydefect 0.10.1 for the correction", "known_error": "Four deep acceptors' levels were 0.4 to 1.2 eV deeper than measured; those tests had no larger supercell and no relaxation in the hybrid. This method failed a later check on impurities of many sorts, though it would have passed without the cases in Ge. It missed 6 of 24 measured levels, and we allowed at most a fifth. With each missed one put at a band edge, it was off by 19% of the gap on average, and a guess of mid-gap by 28%. That leaves out 82 more, which it hadn't settled or hadn't been run for. Of the 17 in hosts other than Ge it missed 3, and was off by 14%, against that guess's 25%."}, "notes": ["Where La has a partly filled d or f shell, its levels are less sure, since its starting structures and spins come from semilocal functionals, and a hybrid too can misplace such a shell.", "This La has no valence electron left to give once the defect's charge is −1, so at +1 the further holes are on the host's atoms. Only the nearest neighbours are listed, so longer bonds may be left out.", "The remaining notes are on the crystal's structure and ground state.", "The gap in r²SCAN is typically 20 to 30% too narrow, by our tests."], "caution": "Some of these results are doubtful; see the notes after them.", "structure": {"cell": {"a": 3.907}, "sites": [["Sr", "1a", 0, 0, 0], ["Ti", "1b", 0.5, 0.5, 0.5], ["O", "3c", 0, 0.5, 0.5]], "relaxed_in": "r²SCAN", "starting_structure": "a measured one from the Crystallography Open Database"}, "values": {"host_band_gap_eV": 4.26, "stable_charges": [1, -1], "transition_levels": [{"charges": "+1/-1", "above_valence_band_eV": 1.47, "below_conduction_band_eV": 2.79}]}, "ground_state": {"method": "r²SCAN", "program": "our DFT code", "energy_above_hull_meV_per_atom": 0, "magnetic_order": "none"}, "notes_on_the_results": {"notes": ["The perfect crystal gains by a distortion that a defect or a carrier set off in another calculation, so it is probably unstable at 0 K, and these numbers are for the undistorted form.", "Charges from +1 to −1 were calculated, in a supercell of 60 atoms whose images lie 9.6 Å apart. There, at one mean-value k-point, away from Γ, VASP relaxed eleven defect structures with PBEsol, and then, with r²SCAN, the best at each charge that the defect held. A relaxation stops, often at its first step in the second functional, once it is predicted to gain under 4 meV more in the first or 8 meV in the second, and that gain is counted. One that runs out of steps may have up to 50 meV left. The size correction (after Kumagai and Oba) uses a static permittivity taken as over 200. In our DFT code's perturbation theory with r²SCAN a polar vibration is imaginary, at 87i cm⁻¹, so the crystal has no static permittivity of its own, and that vibration is taken as real and very soft.", "VASP then relaxed the perfect cell and four of the defect's structures in DD-RSH-CAM, on the same lattice. The perfect cell's atoms hardly moved. The valence-band top is the perfect cell's highest level, moved by r²SCAN's step from its k-point to the true top, and the gap of 4.3 eV is DD-RSH-CAM's by our DFT code. DD-RSH-CAM's share of exact exchange falls from 100% at short range to 18% at long range, which is the inverse of the crystal's electronic permittivity, and is half way between at 0.3 Å. Where a band edge is made of d levels whose shell isn't full, DD-RSH-CAM's gap can be far too wide: by 1 to 3 eV in the monoxides from MnO to NiO (Liu et al., 2020, J. Phys.: Condens. Matter 32, 015502). In our tests it is 0.7 eV too wide in TiO₂, whose shell is empty, and in LiCoO₂, whose cobalt has no moment, it is 6.5 eV where HSE06 gives 4.2.", "With r²SCAN, VASP also relaxed the states that are stable or nearly so in a larger supercell, of 130 atoms whose images lie 12.4 Å apart, and corrected them likewise. That changed their energies by −0.24 eV at +1, −0.31 eV at 0 and −0.35 eV at −1. DD-RSH-CAM wasn't run in that cell, and its energies at those charges are given the same changes.", "As the Fermi level rises through the gap, the defect's charge goes from +1 to −1. (+1/−1) lies 1.47 eV above the valence-band top and 2.79 eV below the conduction-band bottom. It takes more than one electron at once (negative U), and there the charge 0 lies 0.23 eV higher.", "Counting from the valence-band top, the study from r²SCAN's energies, in HSE06's gap of 3.3 eV, has (+1/−1) at 0.92 eV. That puts (+1/−1) 2.41 eV below HSE06's conduction-band bottom.", "At a charge of −1, it has 6 O at 2.22 to 2.25 Å, where Ti had 6 O at 1.95 Å. At a charge of +1, it has 6 O at 2.22 to 2.44 Å, where Ti had 6 O at 1.95 Å, and lies 0.4 Å off the site, and one O atom has moved 1.3 Å away from the defect's site, and two O have formed a bond of 1.44 Å.", "The defect's own relaxation in DD-RSH-CAM gained 0.12 eV at +1, 0.11 eV at 0 and 0.06 eV at −1.", "The following capture's numbers are only for information, and aren't settled, since one of its two states isn't counted as stable. At a charge of 0 the defect can capture an electron from the conduction-band bottom, which frees 3.02 eV. The atoms then move, by 4.2 amu^½ Å in mass-weighted distance, and give 1.56 eV to phonons, so the emission peaks at 1.46 eV. Of that relaxation, 0.27 eV is the correction for the cell's size, mostly for the ions' polarisation beyond it. The motion and its forces are only those within the cell. By the forces that set off that motion, the phonons' mean energy is 66 meV, and so the Huang–Rhys factor is 24. That makes the band 0.76 eV wide at half its height in the cold, and 0.82 eV at 300 K. The two states' parabolas cross 0.34 eV up, which is the classical barrier to capture without light. Any error in DD-RSH-CAM's gap passes into these energies. This capture is at the level (0/−1), 1.24 eV above the valence-band top and 3.02 eV below the conduction-band bottom. That isn't among the levels above, since the state at a charge of 0 misses being stable by 0.23 eV where it comes nearest. In that state, with one unpaired electron and 83% of the atoms' spin on two O, it has 6 O at 2.21 to 2.30 Å, where Ti had 6 O at 1.95 Å, and one O atom has moved 0.9 Å off its site.", "The functionals r²SCAN, HSE06 and DD-RSH-CAM agree that this defect can turn positive (a donor level) or negative (an acceptor level), and that it is stable at a charge of +1 and −1. A level counts here however deep it is, and needn't dope the crystal. The one level that can be compared is (+1/−1): r²SCAN, HSE06 and DD-RSH-CAM put it 28%, 29% and 35% of the way up their gaps, and differ by 7% of the gap. These results aren't independent: each hybrid starts from r²SCAN's structures and spins and tries no other charge, and r²SCAN takes HSE06's band edges."]}, "run_times": {"this_property": ["Our DFT code, r²SCAN DFPT permittivity and Born charges with their ground state (5 atoms, 256 k-points, further k-points of its own for the field's response): 14 s on 4 vCPUs (Intel Xeon Platinum 8259CL).", "Our DFT code, RPA@r²SCAN dielectric matrix at one q-point with its ground state (5 atoms, 2×2×2 k-mesh, 535 empty bands, 150 eV screening cutoff): 4 s on 4 vCPUs (AMD EPYC).", "Our DFT code, DD-RSH-CAM single point (5 atoms, 128 k-points): 7 s on 16 vCPUs (AMD EPYC).", "Our DFT code, r²SCAN single point (5 atoms, 128 k-points): 6 s on 4 vCPUs (Intel Xeon Platinum 8259CL).", "Our DFT code, HSE06 single point (5 atoms, 128 k-points): 5 s on 16 vCPUs (AMD EPYC).", "Our DFT code, r²SCAN single point with band energies (5 atoms, 500 k-points, bands at 4 k-points): 4 s on 4 vCPUs (AMD EPYC).", "Our DFT code, r²SCAN DFPT Γ-point phonons, permittivity and Born charges with their ground state (5 atoms, 256 k-points, further k-points of its own for the field's response): 16 s on 4 vCPUs (Intel Xeon 6975P-C).", "pydefect, finite-size charge corrections, 27 runs: 1 to 4 s each on 4 vCPUs, summing to 69 s.", "Its runs, timed or not, include those on the perfect crystal, and the semilocal search for the defect's structures."]}}